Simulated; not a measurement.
{"formula": "SrYAgTe2S", "space_group": "Cmcm", "property": "lattice thermal conductivity", "of": {"temperature_K": 600}, "method": {"name": "the phonons' Boltzmann equation with three-phonon, four-phonon and isotope scattering, and wave-like tunnelling between branches, on forces from r²SCAN+rVV10", "program": "The DFT code, phono3py 4.13 and FourPhonon 1.3, with our own scripts for the force constants", "known_error": "In our test of r²SCAN near 300 K on 7 crystals with such strongly damped phonons, it was typically a factor of 1.4 from the measured value, and mostly too low."}, "notes": ["The crystal is taken as perfectly ordered, and any mixing of its elements on one kind of site, as in a solid solution, would usually lower the conductivity, and greatly if their masses differ widely.", "The conductivity is a mean over directions, for the perfect lattice as it is at 0 K, whether or not that survives to this temperature.", "The force constants were fitted to the forces in 118 randomly displaced supercells, with Born charges found by perturbation theory with r²SCAN.", "The strongest bonds set the cubic forces' share, which says little of a loosely held atom.", "The carriers' medians are weighted by the heat that each mode carries, and that of the free path needn't be the product of the other two. These medians follow whichever modes still carry the heat, so more scattering can raise them.", "Branches are counted from the lowest at each wavevector.", "The phonons' mesh has 750 wavevectors, and a listed mode's share of the heat is that of all its equivalent wavevectors together. The modes nearest Γ also stand for the longer waves that the mesh misses, so their shares, and those of the lowest frequencies, depend on the mesh.", "Tunnelling between branches is in the conductivity, and is left out of the shares of the heat and of the medians.", "Wavevectors q are in the reciprocal axes of the conventional cell.", "The values leave out spin–orbit coupling.", "The remaining notes are on the crystal's structure and ground state.", "r²SCAN+rVV10 puts Cu's and Ag's filled d levels too high, so such a compound's gap is typically 0.6 to 1.1 eV too narrow, and can close.", "With spin–orbit coupling a gap in r²SCAN+rVV10 is usually too narrow, so it needn't be nearer the real one than the gap without."], "caution": "Some of these results are doubtful; see the notes after them.", "values": {"conductivity_W_per_m_K": 0.89, "conductivity_by_axis_W_per_m_K": {"a": 1.1, "b": 0.75, "c": 0.79}, "isotopically_pure_conductivity_W_per_m_K": 0.89, "conductivity_in_100_nm_grains_W_per_m_K": 0.74, "conductivity_by_axis_within_one_100_nm_grain_W_per_m_K": {"a": 0.95, "b": 0.59, "c": 0.69}, "frequency_below_which_heat_is_carried_in_100_nm_grains_cm-1": {"50%": 40, "90%": 110}, "percent_of_heat_by_the_lowest_three_branches_in_100_nm_grains": 65, "lattice_thermal_diffusivity_mm2_per_s": 0.6, "isochoric_heat_capacity_MJ_per_m3_K": 1.49, "heat_carriers": {"median_free_path_nm": 12, "median_speed_km_per_s": 2.0, "median_lifetime_ps": 5.8, "percent_of_heat_capacity_that_carries_half_the_heat": 0.84}, "frequency_below_which_heat_is_carried_cm-1": {"50%": 35, "90%": 102}, "percent_of_heat_by_frequency_cm-1": {"0 to 20": 25, "20 to 40": 33, "40 to 60": 21, "60 to 80": 5, "80 to 100": 6, "100 to 120": 3, "120 to 140": 1, "140 to 160": 2, "over 160": 4}, "percent_of_heat_by_branch": {"1": 24, "2": 21, "3": 26, "4": 3, "5": 4, "6": 1, "7 to 36": 21}, "modes_that_carry_the_most_heat": [{"branch": 2, "at": "q = (1/15, 1/5, 0)", "equivalent_wavevectors": 4, "frequency_cm-1": 15, "speed_km_per_s": 2.0, "lifetime_ps": 85, "percent_of_heat": 4.8}, {"branch": 3, "at": "q = (0, 1/5, 0)", "equivalent_wavevectors": 2, "frequency_cm-1": 17, "speed_km_per_s": 3.6, "lifetime_ps": 42, "percent_of_heat": 3.8}, {"branch": 3, "at": "q = (1/15, 0, 0)", "equivalent_wavevectors": 2, "frequency_cm-1": 20, "speed_km_per_s": 3.8, "lifetime_ps": 32, "percent_of_heat": 3.6}, {"branch": 1, "at": "q = (1/15, 1/5, 1/5)", "equivalent_wavevectors": 8, "frequency_cm-1": 19, "speed_km_per_s": 2.0, "lifetime_ps": 19, "percent_of_heat": 2.1}, {"branch": 3, "at": "q = (1/15, 1/5, 1/5)", "equivalent_wavevectors": 8, "frequency_cm-1": 35, "speed_km_per_s": 3.4, "lifetime_ps": 6.5, "percent_of_heat": 2.0}, {"branch": 3, "at": "q = (0, 1/5, 1/5)", "equivalent_wavevectors": 4, "frequency_cm-1": 30, "speed_km_per_s": 3.6, "lifetime_ps": 9.6, "percent_of_heat": 2.0}, {"branch": 3, "at": "q = (1/15, 0, 1/5)", "equivalent_wavevectors": 4, "frequency_cm-1": 31, "speed_km_per_s": 3.6, "lifetime_ps": 9.6, "percent_of_heat": 1.9}, {"branch": 3, "at": "q = (0, 0, 1/5)", "equivalent_wavevectors": 2, "frequency_cm-1": 25, "speed_km_per_s": 3.8, "lifetime_ps": 11, "percent_of_heat": 1.7}], "heat_capacity_weighted_anharmonic_linewidth_percent_of_frequency": 6.4, "cubic_forces_at_classical_thermal_displacements_percent_of_harmonic": 29, "four_phonon_percent_of_heat_carrying_phonons_scattering": 15, "tunnelling_percent_of_conductivity": 18}, "structure": {"cell": {"a": 4.334, "b": 14.421, "c": 10.567}, "sites": [["Ag", "4c", 0, 0.4815, 0.25], ["Sr", "4c", 0, 0.7283, 0.25], ["Y", "4a", 0, 0, 0], ["Te", "8f", 0, 0.353, 0.0559], ["S", "4c", 0, 0.0768, 0.25]], "relaxed_in": "r²SCAN+rVV10", "starting_structure": "a calculated one from the Open Quantum Materials Database"}, "ground_state": {"method": "r²SCAN+rVV10", "program": "dft", "energy_above_hull_meV_per_atom": 55, "magnetic_order": "none"}, "notes_on_the_results": {"notes": ["The conductivity would be 17% higher without four-phonon scattering, and 1% lower in the relaxation-time approximation.", "Our own correction for the longest sound waves, which phono3py's mesh samples poorly, gives 10% of the conductivity.", "The grains' walls are taken to scatter every phonon. The conductivity in grains includes 0.16 W/(m K) of tunnelling, which was calculated again with the walls' scattering added to the modes' widths. The values by axis within one grain include tunnelling.", "Tunnelling isn't calculated again for the mean values without four-phonon scattering and with one isotope of each element, but is held at 0.16 W/(m K).", "By the fitted force constants, the lowest optical mode at Γ is 50 cm⁻¹, with 62% of its kinetic energy on Te, 21% on Y and 14% on Ag; and the lowest mode of the waves that double the cell, at q = (0, 0, 1/2), is 31 cm⁻¹, moving the atoms mostly along a, with 48% of its kinetic energy on Te, 19% on Ag, 15% on Y and 14% on Sr. Under 40 cm⁻¹ the fit can be off by tens of cm⁻¹, and can hide a weak instability. A mode can be low because its atoms are heavy, so these shares needn't show which atom is held most loosely.", "At 600 K its phonons are strongly damped. Heat then also shifts their frequencies, which is left out, and can change the value by a third or more.", "A separate calculation of its harmonic spectrum, by frozen waves, found no imaginary mode at its own wavevectors."]}, "run_times": {"this_property": ["Drawing of randomly displaced supercells: 1 s on 4 vCPUs (Intel Xeon).", "r²SCAN+rVV10 single point, 122 runs: from 7 s (36 atoms, 8 k-points) to 51 s (60 atoms, 18 k-points) on 16 vCPUs (AMD EPYC), summing to 37 min.", "r²SCAN DFPT permittivity and Born charges with their ground state (12 atoms, 48 k-points, 162-point k-mesh for the density and further k-points of its own for the field's response): 90 s on 16 vCPUs (AMD EPYC).", "phono3py and FourPhonon, phonon Boltzmann transport with three-phonon scattering and randomly sampled four-phonon processes, after a fit of force constants to given forces (12 atoms, 750 three-phonon q-points): 3.0 min on 16 vCPUs (Intel Xeon).", "Together these used 11 vCPU-hours."]}}